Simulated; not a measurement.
{"formula": "TiZn", "space_group": "P4/mmm", "property": "plasma frequency and Fermi velocity", "method": {"name": "r²SCAN", "program": "The DFT code and BoltzTraP2 26.3.1", "known_error": "In our tests on 28 metals, its plasma frequencies missed the measured ones by 13% in the median and were mostly too high, most of all in the magnets Fe and FeSn, at 1.7 and 2.6 times the measured."}, "notes": ["BoltzTraP2 interpolated the bands from 315 irreducible k-points. The sums over the Fermi surface are at 300 K, without spin–orbit coupling. The plasma frequency is Drude's, unscreened. All electrons are taken to have one mean free path λ, which isn't calculated. Correlations that make electrons heavier are left out.", "These are the figures of the magnetic order that is given, and can change much with that order.", "The remaining notes are on the crystal's structure and ground state.", "r²SCAN can give a metal moments that are too large, or that the real one lacks, and can choose the wrong order."], "values": {"plasma_frequency_eV": 4.75, "rms_fermi_velocity_1e5_m_per_s": 5.15, "resistivity_times_mean_free_path_1e-16_ohm_m2": 11.5, "lowest_plasma_frequency_eV": 3.81, "highest_plasma_frequency_eV": 5.16, "resistivity_times_mean_free_path_along_best_axis_1e-16_ohm_m2": 9.76, "resistivity_times_mean_free_path_along_worst_axis_1e-16_ohm_m2": 18.3}, "structure": {"cell": {"a": 2.822, "c": 3.858}, "sites": [["Ti", "1a", 0, 0, 0], ["Zn", "1d", 0.5, 0.5, 0.5]], "relaxed_in": "r²SCAN", "starting_structure": "a calculated one from the Open Quantum Materials Database"}, "ground_state": {"method": "r²SCAN", "program": "dft", "energy_above_hull_meV_per_atom": 0, "magnetic_order": "antiferromagnetic"}, "notes_on_the_results": {"notes": ["The plasma frequency is 5.16 eV in the ab plane and 3.81 along c, with a root mean square of 4.75. On their own k-mesh, these sums have 0.50 states per eV and atom at the Fermi level.", "The resistivity times λ is 9.76 × 10⁻¹⁶ Ω m² in the ab plane and 18.3 along c, with a harmonic mean of 11.5."]}, "run_times": {"this_property": ["r²SCAN single point with band energies, 3 runs (4 atoms, 3,456 k-points, spin-polarised): from 9 s (bands at 126 k-points) to 10 s (bands at 320 k-points) on 16 vCPUs (AMD EPYC), summing to 28 s.", "BoltzTraP2, band interpolation and Boltzmann transport, 2 runs (4 atoms, 8 bands): 13 s (315 irreducible k-points) and 14 s (126 irreducible k-points) on 4 vCPUs (AMD EPYC).", "Together these used 9.3 vCPU-minutes."]}}